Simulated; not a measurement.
{"material": "amorphous Nb₆₇Hf₂₃Pb₁₀ oxide", "family": "optical oxide films and glasses", "design": {"base": "Nb", "second": "Hf", "second_percent": 23, "third": "Pb", "third_percent": 10, "fourth": null, "fourth_percent": 0}, "nominal_atomic_percent": {"Hf": 7.11, "Nb": 20.71, "O": 69.09, "Pb": 3.09}, "method": "One cell of this glass, which learned potentials quenched from the melt and DFT then relaxed. One cell's values scatter about the glass's. Springs kept the hot anions from pairing. So fast a quench leaves more disorder than a real glass has, and the composition may really crystallise or unmix. VASP then calculated the cells in r²SCAN+rVV10 at one k-point, without spin. A cell counts as relaxed if no force is over 0.15 eV/Å. A learned potential proposes how the ions follow a strain or a field, and directions in which it slides are pinned. That can leave one cell's modulus a fifth too high. The moduli are Voigt's averages, an upper bound. Neighbours are counted within 1.32 times the cation's usual distance to its three nearest anions, and their means are over the cations. The mean bond length averages each kind of bond's median. The formation energy is from the elements' crystals and molecules, whose runs had their own cutoff and k-meshes, with no correction. The electrons' responses are plain r²SCAN's. The spectrum is of independent electrons on a finer mesh, with the empty bands raised by HSE06's shift. Tauc's line is fitted where α is 30,000 to 200,000 per cm, and no gap is given where it ends well below the cells' lowest transitions. The index is at 633 nm, from ε∞ in a finite field, with that spectrum's dispersion.", "check_against_measurements": {"summary": "Against measurements on dense films and bulk glasses of oxides and oxynitrides, this method's mean error, and its root-mean-square error in a change, were: density 1% low and 5% (45 cases); Young's modulus 18% low and 21% (29 cases); index 1% high and 3% (34 cases); dielectric constant κ 3% low and 37% (76 cases); Tauc gap 13% low and 23% (31 cases, and 1 with no value). Over amorphous materials of all sorts, they were 1% high and 2% for 50 bond lengths, and 1% high and 13% for 53 coordination numbers. No formation energy or thermal conductivity was compared.", "properties": {"density": {"bar": "met", "least_change_taken_as_resolved": "12%"}, "Young's modulus": {"bar": "missed, with an error in a change of 21% (23% among films), against a bar of 11% and 64% for predicting no change", "least_change_taken_as_resolved": "26%"}, "refractive index": {"bar": "missed, with an error in a change of 4.1% among films, against a bar of 3.5% and 19% for predicting no change", "least_change_taken_as_resolved": "7%"}, "dielectric constant κ": {"bar": "missed, with an error in a change of 37% (45% among films), against a bar of 15% and 90% for predicting no change", "least_change_taken_as_resolved": "57%"}, "Tauc gap": {"bar": "missed, with an error in a change of 23%, against a bar of 9% and 39% for predicting no change", "least_change_taken_as_resolved": "26%"}, "mean bond length": {"bar": "missed, with an error in a change of 2.7% among films, against a bar of 2% and 22% for predicting no change", "least_change_taken_as_resolved": "4%"}, "mean coordination number": {"bar": "missed, with an error in a change of 13% (15% among films), against a bar of 10% and 69% for predicting no change", "least_change_taken_as_resolved": "17%"}}}, "atoms_in_the_cell": {"Hf": 7, "Nb": 20, "O": 67, "Pb": 3}, "density_g_per_cm3": 5.859, "youngs_modulus_gpa": 85.759, "mean_coordination": 5.833, "mean_bond_length_angstrom": 2.048, "formation_energy_ev_per_atom": -2.96, "bulk_modulus_gpa": 74.994, "shear_modulus_gpa": 32.747, "failures": [], "structure_from_the_learned_potential": {"cubic_cell_side_angstrom": 11.286, "positions_angstrom": {"Hf": [[1.516, 5.753, 0.109], [1.322, 7.467, 8.54], [5.04, 4.96, 4.281], [7.795, 7.335, 5.513], [6.356, 5.642, 1.391], [7.396, 10.109, 11.219], [4.679, 7.428, 10.43]], "Nb": [[8.653, 9.796, 3.355], [4.267, 4.281, 9.598], [5.235, 9.246, 4.752], [3.647, 11.105, 7.19], [4.529, 6.675, 6.835], [1.699, 10.638, 10.071], [3.318, 8.402, 1.713], [1.919, 4.498, 6.835], [8.931, 1.333, 4.961], [4.242, 0.958, 10.874], [10.367, 9.515, 6.174], [10.035, 4.391, 4.81], [7.114, 3.737, 6.575], [9.963, 4.789, 1.215], [6.655, 9.089, 8.237], [7.712, 2.092, 1.831], [10.671, 8.384, 0.637], [3.272, 3.658, 1.863], [0.253, 1.356, 7.424], [4.833, 1.476, 4.316]], "O": [[4.972, 7.866, 8.425], [5.816, 10.958, 4.76], [10.597, 1.935, 5.482], [2.863, 6.501, 9.914], [4.474, 5.078, 2.243], [1.853, 9.33, 2.275], [9.063, 8.687, 11.201], [3.538, 4.819, 5.924], [8.223, 8.356, 7.245], [5.523, 11.026, 11.219], [0.733, 0.674, 9.242], [1.55, 4.182, 1.813], [3.453, 8.933, 11.21], [11.177, 8.318, 7.368], [8.968, 4.064, 6.532], [1.85, 0.204, 6.948], [7.841, 10.379, 9.206], [3.797, 3.166, 3.698], [8.573, 2.928, 3.96], [0.413, 4.788, 5.534], [11.006, 6.618, 1.338], [3.088, 4.303, 11.176], [9.335, 3.005, 1.241], [7.511, 9.737, 1.901], [10.499, 4.556, 3.01], [4.934, 5.303, 8.092], [2.708, 6.892, 7.138], [6.657, 5.688, 3.347], [8.835, 0.494, 3.075], [11.092, 4.595, 10.962], [5.44, 5.507, 10.68], [7.807, 0.847, 0.436], [4.46, 9.094, 3.097], [8.373, 5.671, 0.883], [5.969, 8.175, 6.348], [5.282, 7.405, 1.11], [2.786, 3.954, 8.513], [10.162, 9.267, 2.328], [4.523, 6.875, 4.869], [2.559, 0.246, 0.231], [1.487, 2.716, 6.698], [2.12, 9.312, 8.806], [10.488, 2.601, 8.327], [6.231, 1.545, 3.033], [6.699, 3.518, 1.28], [0.379, 9.853, 11.167], [7.105, 8.625, 4.136], [6.875, 3.437, 8.303], [6.422, 8.599, 10.177], [0.689, 5.501, 8.089], [0.356, 10.084, 5.077], [5.614, 10.498, 7.76], [4.329, 1.236, 6.271], [9.137, 5.949, 4.874], [0.44, 7.322, 10.38], [6.579, 5.612, 6.089], [2.5, 6.76, 1.525], [4.879, 2.523, 9.908], [5.809, 3.244, 5.198], [3.435, 0.538, 3.685], [7.73, 1.711, 6.376], [3.759, 9.631, 5.98], [3.488, 0.246, 9.168], [4.004, 2.075, 1.133], [8.771, 10.681, 5.214], [9.488, 8.428, 4.816], [10.241, 11.225, 7.264]], "Pb": [[1.251, 11.226, 3.208], [9.992, 4.79, 8.812], [8.29, 1.341, 8.718]]}}, "structure_relaxed_by_dft": {"cubic_cell_side_angstrom": 11.081, "positions_angstrom": {"Hf": [[1.642, 5.345, 10.803], [1.27, 7.456, 8.473], [4.862, 4.925, 4.215], [7.511, 7.056, 5.065], [6.385, 5.524, 1.398], [7.446, 9.703, 10.915], [4.76, 7.155, 9.966]], "Nb": [[8.411, 9.715, 3.297], [4.784, 4.005, 9.306], [4.977, 9.071, 4.479], [3.486, 10.915, 7.042], [4.392, 6.778, 6.687], [1.573, 10.539, 9.915], [3.223, 8.028, 1.426], [1.986, 4.576, 6.926], [8.817, 1.228, 5.198], [4.278, 0.75, 10.727], [9.978, 9.263, 6.074], [9.968, 4.239, 4.905], [6.992, 3.646, 6.29], [10.034, 4.573, 1.412], [6.565, 9.052, 7.892], [7.598, 1.902, 1.761], [10.683, 8.142, 0.837], [3.243, 3.547, 1.705], [0.154, 1.509, 7.409], [4.605, 1.445, 4.126]], "O": [[4.652, 8.19, 8.143], [5.598, 10.771, 4.568], [10.467, 2.175, 5.514], [2.858, 6.487, 9.63], [4.575, 4.889, 2.166], [1.46, 8.761, 1.806], [8.969, 8.34, 0.148], [3.599, 4.848, 5.93], [8.087, 8.254, 6.917], [5.506, 10.56, 10.991], [0.651, 0.883, 9.191], [1.463, 3.892, 1.416], [3.451, 8.687, 10.824], [10.835, 8.088, 7.285], [8.72, 4.256, 6.662], [1.708, 0.243, 6.845], [7.811, 10.267, 8.975], [3.547, 3.203, 3.626], [8.321, 2.989, 4.435], [0.458, 4.897, 5.815], [10.775, 6.456, 1.635], [3.402, 4.129, 10.847], [9.268, 2.827, 1.52], [7.312, 9.792, 1.838], [10.674, 4.178, 3.222], [4.971, 5.763, 8.207], [2.496, 6.775, 6.986], [6.574, 5.833, 3.414], [8.689, 0.665, 3.234], [10.808, 4.452, 10.773], [5.716, 5.306, 10.467], [7.795, 0.768, 0.276], [4.017, 8.997, 2.893], [8.409, 5.409, 1.101], [5.852, 8.081, 6.112], [5.184, 7.223, 0.965], [3.275, 3.807, 8.322], [9.987, 9.365, 2.327], [4.304, 6.891, 4.675], [2.53, 0.109, 0.329], [1.483, 2.789, 6.902], [2.021, 9.274, 8.571], [10.098, 2.675, 8.303], [6.053, 1.46, 2.861], [6.72, 3.43, 1.235], [0.181, 9.718, 10.759], [6.801, 8.482, 3.84], [6.297, 3.548, 8.0], [6.532, 8.261, 9.753], [0.914, 5.257, 8.489], [0.17, 9.817, 4.941], [5.623, 10.538, 7.467], [4.121, 1.261, 6.068], [8.996, 5.753, 4.657], [0.465, 7.136, 10.349], [6.256, 5.502, 5.938], [2.512, 6.321, 1.283], [5.248, 2.202, 9.906], [5.709, 3.182, 4.916], [3.207, 0.524, 3.518], [7.526, 1.667, 6.488], [3.604, 9.411, 5.855], [3.447, 0.315, 9.015], [3.986, 1.938, 1.176], [8.346, 10.408, 5.218], [9.184, 8.235, 4.563], [9.92, 0.113, 6.891]], "Pb": [[1.033, 10.78, 2.91], [9.687, 4.927, 8.779], [7.811, 1.484, 8.963]]}}, "run_times": ["melt and quench on the learned potential PET-MAD-S 1.6 (with VASP's single points, to correct its pressure), 6 runs (97 to 104 atoms): 8,377 to 9,387 s each on 4 vCPUs (AMD EPYC).", "r²SCAN+rVV10 relaxation in VASP, 6 runs (97 to 104 atoms): 499 to 1,018 s each on 16 vCPUs (AMD EPYC, Intel Xeon).", "r²SCAN response to a field in VASP, 4 runs (97 atoms): 2,263 to 5,903 s each on 16 vCPUs (AMD EPYC, Intel Xeon).", "r²SCAN+rVV10 force constants in VASP, 4 runs (97 atoms): 660 to 1,036 s each on 16 vCPUs (AMD EPYC, Intel Xeon).", "r²SCAN+rVV10 elastic constants in VASP, 6 runs (97 to 104 atoms): 1,184 to 2,268 s each on 16 vCPUs (AMD EPYC, Intel Xeon).", "HSE06 levels in VASP, 4 runs (97 atoms): 181 to 456 s each on 16 vCPUs (AMD EPYC, Intel Xeon).", "r²SCAN optical spectrum in VASP, 4 runs (97 atoms): 841 to 1,052 s each on 16 vCPUs (AMD EPYC, Intel Xeon).", "r²SCAN response to a field in VASP (again, by damped steps, as the Born charges had missed their sum rule), 3 runs (97 atoms): 4,401 to 7,169 s each on 16 vCPUs (AMD EPYC, Intel Xeon)."]}